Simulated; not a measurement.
{"title": "Selective deposition: HfCl₄ [hafnium tetrachloride] on a layer of the inhibitor SiMe₃(NMe₂) [(dimethylamino)trimethylsilane] on bare Mo(110)", "layer": {"each_molecule_binds_by": "SiMe₃(NMe₂) → SiC₅H₁₄N* + ½ H₂", "molecules_in_the_full_cell": 3, "molecules_per_nm2": 2.0, "note": "The layer is taken as given here, whether or not it would form and last at a process's temperature."}, "notation": "A star marks what is bound to the surface, and an inhibitor's group is written as its formula in square brackets.", "series": [{"series": "Selective deposition: HfCl₄ [hafnium tetrachloride] on a layer of SiMe₃(NMe₂) [(dimethylamino)trimethylsilane] on each surface", "what_changes": "the surface"}, {"series": "Selective deposition: each precursor on a layer of SiMe₃(NMe₂) [(dimethylamino)trimethylsilane] on bare Mo(110)", "what_changes": "the precursor"}, {"series": "Selective deposition: HfCl₄ [hafnium tetrachloride] on a layer of each inhibitor on bare Mo(110)", "what_changes": "the inhibitor"}], "method": {"slab": "The slab was cut from the bulk crystal, with 4 atomic layers. The lowest 2 are held at the bulk's places. Its pattern was then repeated in a wider cell. Learned potentials proposed the layer's packing. For this record DFT relaxed all but the 44 held atoms of the slab's 151 (Mo₈₈Si₃C₁₅H₄₂N₃), in a periodic cell of 12.96 by 13.34 Å at 117° (1.54 nm²) that is 27.5 Å high. Those atoms and that height are the full layer's.", "dft": "Plane-wave PAW DFT, with a cutoff of 510 eV (around which the plane waves fade out), a 2×2 mesh of k-points shifted from Γ by 0.5 and 0.5 of a step, Gaussian smearing of 0.2 eV and a dipole correction. Each gas is one molecule in a box, at the same cutoff. Structures were converged on r²SCAN+rVV10's own forces, to 0.05 eV/Å, or at worst 0.1, unless a doubt says otherwise, by our optimiser, in which a learned potential only chooses the next point. Each energy is then a single point with a search for lower electronic states, magnetic ones included. The values in optB88-vdW and rev-vdW-DF2 are such single points on r²SCAN+rVV10's structures, and not those methods' own minima or saddles.", "search": "The structures were proposed by the potential PET-MAD (PET-MAD-S 1.6, learned from r²SCAN without spin), with D3(BJ) added. For binding, the whole precursor was dropped on the layer from up to 32 starts, and the lowest were briefly annealed with the layer. A reaction's own start counts as bound too, unless the potential's way in to it has a hump that would hinder it. A lower start behind such a hump is noted, or listed as a reaction if it binds by over 1.8 eV. Each search's energies count from the lowest, in DFT, of a few forms of the layer alone, among them any lower one that it had itself made. These reactions were searched, unless a note says otherwise: the sort that is fastest on the clean face and up to two others, at the roomiest places that the layer leaves, and the likeliest of a few sorts of attack on the inhibitor. For each, the precursor was lowered into the layer from up to 32 starts, held with its bonds half made, and annealed. The lowest structures were climbed to saddles, or scanned along those bonds. Where the top was low, the precursor was also drawn back out by stages, to look for a higher point on its way in. DFT then converged the best path's top and its products, but didn't follow the path between them. A saddle has a negative curvature in DFT along the reacting bonds, and may have soft unstable motions besides. Where none was reached, the top is a structure that springs held, without the springs' energy, which can lie above or below the true saddle. Where the way in has a top too, the values are for the one whose free energy at 500 K is estimated to be higher, and each rate takes whichever is higher by its own method and temperature. A second learned potential also annealed some of the best structures, and its structure is used where DFT found that clearly lower. A lower pose or path, or another reaction altogether, may exist.", "states": "All of these are r²SCAN+rVV10's, unless a key names another method. An atom's number is its place in the cell, and a bonded neighbour is any atom within about 1.3 times the sum of the covalent radii, which at a saddle can be a mere contact. Energies count from the surface before the step, with any arriving gas far away. The dipole is the whole cell's, and is positive where its positive end is on top. The room above a site is the mean distance to the inhibitors' nearest heavy atom from points 1.5, 3 and 4.5 Å above it, each counted up to 6 Å. Positions are those of the precursor and the atoms that hold it, with the vacuum along +z.", "rates": "Rates are by transition-state theory, from each named method's energies on r²SCAN+rVV10's structures, with a value for each temperature. The spread is the range of the methods' logarithms. rev-vdW-DF2 and optB88-vdW are close kin, so their agreement shows little. Gases are ideal, with their translation, rigid rotation, symmetry number and spin. Vibrations from the clean face are r²SCAN+rVV10's harmonic ones for the same sort of state without the inhibitor, so they leave out any entropy that crowding takes. Estimated vibrations come from a rule of ours, which turns a gas's rigid motions into soft vibrations and is fitted to calculated ones, so their prefactors are only typical ones. On 919 calculated states, most of them outside that fit, it misses the free energy's thermal part by 12% on average (about 13-fold in a rate at 280 °C), and by far more with bulky ligands, so it's shifted to match a like calculated state where there is one. Every site is taken to cover 0.2 nm², to match the calculated one, to ignore its neighbours and to trap each molecule that strikes it while it's empty. Desorption follows from that by detailed balance. “At once” marks a constant over kT/h, about 10¹³ s⁻¹, where this theory fails and no spread is given. A reaction's rate is how fast an unreacted site is converted for good, if that were its only reaction. A product can fall back until its by-product leaves, or until a further step uses it up, which is assumed to take a second. Only the time that a site spends unreacted is counted, unless a reaction's note says otherwise, so a rate can exceed that step's. The rate includes the wait for a molecule, so it can't exceed the collisions, and methods that all reach that limit may still differ on the barrier. Tunnelling, other conformers and a weakly bound molecule's free gliding are left out, so the spread isn't the whole error. These are single steps on an ideal face, and not rates of growth. An unbonded top on the way in has a loose molecule's estimate, plus 0.14 eV at 500 K, which is the mean excess of six such tops' own vibrations on oxides."}, "known_errors": ["This method's transition states missed our check against measurements: r²SCAN+rVV10 put 18 of 19, mostly of small molecules on silicon and metals, lower against the gas than experiments do, and was off by 0.38 eV on average (76% of their mean size, or 3.7 decades in a rate at 250 °C), and rev-vdW-DF2 by 0.30 eV (59%). A second check judged r²SCAN+rVV10's mean errors by pass marks that we fixed beforehand. Its measurements are mostly of small molecules, and its desorptions mostly of weakly bound ones, near 200 K. The 55 free-energy barriers to desorption from metals were 22% off, mostly too high, which passes, but is no better than guessing one value for all (rev-vdW-DF2 was 30% off, mostly too low, and misses). Without Au and Ag r²SCAN+rVV10's error is 32%, which would miss. The 31 on bare oxides and graphite were 18% off, which passes (rev-vdW-DF2 was 29% off, and misses). The 20 prefactors of desorption were 1.5 decades off, mostly too high, which only just passes, but is no better than guessing one value for all. The 16 free-energy barriers to a first reaction on metals were 26% off, mostly too low, which misses (rev-vdW-DF2 was 26% off, mostly too low, and misses). The 14 free-energy barriers to a layer's decomposition on metals were 51% off, mostly too high, which misses, and is no better than guessing one value for all (rev-vdW-DF2 was 50% off, and misses). The worst was four times too high, in a perfect layer that left its fragments no free site, and 3 more layers gave no value. The 10 chances that a precursor reacts at a collision were 4.2 decades off, too high in 8, which misses, and is no better than guessing one value for all (rev-vdW-DF2 was 4.0 decades off, too high in 8, and misses). About half of those references are our estimates from the dose that saturates a face, whereas the calculation is for its best site. The 12 chances that H₂ or CH₄ reacts at a collision with a metal were 1.6 decades off, too high in 12, which passes (rev-vdW-DF2 was 1.0 decades off, too high in 10, and passes). The 43 full layers' densities were 27% off, which misses. On metals the outcome was right for 42 of 43 molecules that react on heating, and 18 of 27 that leave whole, which misses. Another 5 of its slowest cases hadn't ended. No rate was checked for a precursor of Mo, Ru or Hf, on a native oxide, or for any precursor on a layer.", "The layer is one packing in a small periodic cell, on an ideal slab, and a missing molecule repeats in every cell. A real layer has a range of gaps, and boundaries and dirt, and can spread aside to make room. A co-reactant can also change it, as by hydrolysing a silane's remaining ligands. So these numbers don't say whether a real film grows. No barrier in a layer has been checked against a measurement.", "Forty cases on layers were searched again, from another seed and with twice the effort. In r²SCAN+rVV10, 76 bound states moved by 0.06 eV on average (5% of the binding), and three were lower by 0.2 to 0.9 eV. 126 reactions' tops moved by 0.15 eV (13% of their mean distance from the gas's level): 12 were lower by 0.2 to 1.3 eV, and 14 higher by 0.2 to 1.0. So the fastest rate at 250 °C moved over a hundredfold on 17 of 75 faces. Both searches share their potentials and their rules for sites, and can miss the same path.", "Outside the rates, energies are electronic ones, extrapolated to no smearing, with no zero-point, thermal or entropy terms and no spin–orbit coupling. They hold for this slab and coverage, and the slab's size wasn't varied for this case.", "These are calculated steps on ideal slabs, and no forecast of whether or where a film grows, even where the methods agree. A rule that we built on such steps called 22 of 50 published cases of selective deposition rightly (44%), where always saying “no selectivity” gets 25."], "on_the_full_layer": {"the_layer_alone": {"room_above_the_roomiest_site_Å": 2.6, "work_function_eV": 2.84, "dipole_e_Å": 1.72}, "binding": {"value": {"quantity": "adsorption energy of the whole precursor, which is negative where it binds", "eV": {"r²SCAN+rVV10": -0.46, "optB88-vdW": -0.56, "rev-vdW-DF2": -0.37}, "agreement": "The slab's 3 methods with dispersion agree on the sign, and span 0.19 eV, or 41% of r²SCAN+rVV10's value."}, "held_by": "no bond or hydrogen bond, going by distances", "shortest_distances_Å": {"its Hf to an inhibitor's H": 3.0}, "height_of_its_Hf_above_the_undisturbed_layer's_highest_heavy_atom_Å": 1.6, "bader_charge_of_the_bound_molecule_e": -0.05, "notes_on_the_results": {"doubts": ["The whole precursor binds more strongly once it has entered between the inhibitors, which is listed as a reaction."]}}, "reactions": [{"sort": "scission of its Hf–Cl bond", "equation": "HfCl₄ → HfCl₃* + Cl*"}, {"sort": "an attack at the N that anchors the inhibitor, with a ligand going to the face's Mo", "equation": "[C₅H₁₄NSi]* + HfCl₄ → Cl* + [C₅H₁₄NSi]HfCl₃*", "outcome": "DFT converged a saddle, which in the learned potential leads from the whole precursor to the products. On the way in between the inhibitors, the potential found no hump that lay above both its own top of the reaction and a level 1.1 eV under the gas.", "values": [{"quantity": "energy of the saddle, from the layer and the gas apart", "eV": {"r²SCAN+rVV10": 0.38, "optB88-vdW": 0.48, "rev-vdW-DF2": 0.57}, "agreement": "The slab's 3 methods with dispersion agree on the sign, and span 0.19 eV, or 50% of r²SCAN+rVV10's value."}, {"quantity": "barrier, from the bound precursor to the saddle", "eV": {"r²SCAN+rVV10": 0.83, "optB88-vdW": 1.04, "rev-vdW-DF2": 0.94}, "agreement": "The slab's 3 methods with dispersion span 0.21 eV, or 25% of r²SCAN+rVV10's value."}, {"quantity": "reaction energy with all the products on the surface, from the layer and the gas apart", "eV": {"r²SCAN+rVV10": -0.02, "optB88-vdW": 0.0, "rev-vdW-DF2": 0.12}, "agreement": "The slab's 3 methods with dispersion lie on both sides of zero, and span 0.14 eV."}], "states": [{"state": "the reaction's top", "energy_eV": 0.38, "lengths_Å": {"Hf152–N102": 2.23, "Hf152–Cl153": 2.74, "Cl153–Mo71": 2.78}, "height_of_its_Hf_above_the_undisturbed_layer's_highest_heavy_atom_Å": -0.3, "bonded_neighbours_Å": {"Mo71": "10 Mo at 2.63 to 3.16, Cl153 2.78", "N102": "C103 1.47, C101 1.48, Si89 1.83, Hf152 2.23", "Hf152": "N102 2.23, Cl156 2.35, Cl155 2.36, Cl154 2.36, Cl153 2.74, C103 2.43, C101 2.81", "Cl153": "Hf152 2.74, Mo71 2.78, Mo76 2.93"}, "bader_charges_e": {"Mo71": 0.1, "N102": -1.45, "Hf152": 2.36, "Cl153": -0.73}, "work_function_eV": 3.67, "dipole_e_Å": 1.01}, {"state": "the products on the surface", "energy_eV": -0.02, "lengths_Å": {"Hf152–N102": 2.17, "Hf152–Cl153": 4.73, "Cl153–Mo71": 2.58}, "height_of_its_Hf_above_the_undisturbed_layer's_highest_heavy_atom_Å": 0.8, "bonded_neighbours_Å": {"Mo71": "Cl153 2.58, 10 Mo at 2.63 to 3.13", "N102": "C101 1.49, C103 1.49, Si89 1.86, Hf152 2.17", "Hf152": "N102 2.17, Cl156 2.32, Cl154 2.32, Cl155 2.33, C103 2.59", "Cl153": "Mo76 2.55, Mo71 2.58, Mo75 2.61"}, "bader_charges_e": {"Mo71": 0.14, "N102": -1.47, "Hf152": 2.29, "Cl153": -0.7}, "work_function_eV": 3.18, "dipole_e_Å": 1.44}]}, {"sort": "the whole precursor's entry between the inhibitors, to bind there", "equation": "HfCl₄ → HfCl₄*, between the inhibitors"}], "rates": {"celsius": [150, 250, 350], "gas_pressure_Pa": 10, "log10_collisions_with_a_site_per_second": [4.2, 4.1, 4.1], "the_whole_molecule": {"vibrations": "estimated", "entropy_of_adsorption_J_per_mol_K_at_250_C_and_1_bar": -164, "desorption": {"log10_rate_constant_per_second": {"r²SCAN+rVV10": [12.3, "at once", "at once"], "rev-vdW-DF2": ["at once", "at once", "at once"], "optB88-vdW": [11.2, 12.2, 12.9]}}, "log10_share_of_sites_taken_if_it_did_not_react": {"r²SCAN+rVV10": [-8.2, -9.0, -9.6], "rev-vdW-DF2": [-9.2, -9.9, -10.3], "optB88-vdW": [-7.0, -8.1, -8.8], "spread": [2.2, 1.8, 1.5]}}, "reactions": [{"equation": "HfCl₄ → HfCl₃* + Cl*"}, {"equation": "[C₅H₁₄NSi]* + HfCl₄ → Cl* + [C₅H₁₄NSi]HfCl₃*, where the inhibitor's group is in square brackets", "note": "By r²SCAN+rVV10 at 150 °C its product mostly falls back, so its rate rests on the assumed further step, and would be higher if that is quicker.", "vibrations": "estimated", "over_its_transition_state_from_the_bound_molecule": {"log10_prefactor_per_second_at_250_C": 12.5, "log10_rate_constant_per_second": {"r²SCAN+rVV10": [2.7, 4.6, 5.9], "rev-vdW-DF2": [1.5, 3.5, 5.0], "optB88-vdW": [0.3, 2.6, 4.2], "spread": [2.4, 2.0, 1.7]}}, "log10_rate_per_site_per_second_if_it_were_the_only_reaction": {"r²SCAN+rVV10": [-14.0, -13.9, -13.7], "rev-vdW-DF2": [-15.6, -15.2, -14.8], "optB88-vdW": [-14.2, -14.1, -13.9], "spread": [1.6, 1.3, 1.1]}}, {"equation": "HfCl₄ → HfCl₄*, between the inhibitors"}]}}, "on_the_layer_with_one_molecule_missing": {"the_layer_alone": {"room_above_the_roomiest_site_Å": 4.4, "work_function_eV": 3.23, "dipole_e_Å": 1.4}, "binding": {"value": {"quantity": "adsorption energy of the whole precursor, which is negative where it binds", "eV": {"r²SCAN+rVV10": -3.43, "optB88-vdW": -3.12, "rev-vdW-DF2": -3.08}, "agreement": "The slab's 3 methods with dispersion agree on the sign, and span 0.35 eV, or 10% of r²SCAN+rVV10's value."}, "held_by": "bonding of its Hf to the face's Mo and bonding of its Cl to the face's Mo", "shortest_distances_Å": {"its Cl to the face's Mo": 2.58, "its Hf to the face's Mo": 2.71}, "height_of_its_Hf_above_the_undisturbed_layer's_highest_heavy_atom_Å": -2.4, "bader_charge_of_the_bound_molecule_e": -0.99}, "reactions": [{"sort": "scission of its Hf–Cl bond", "equation": "HfCl₄ → HfCl₃* + Cl*", "outcome": "DFT converged a saddle, which in the learned potential leads from the whole precursor to the products. On the way in between the inhibitors, the potential found no hump that lay above both its own top of the reaction and a level 1.1 eV under the gas.", "values": [{"quantity": "energy of the saddle, from the layer and the gas apart", "eV": {"r²SCAN+rVV10": -3.32, "optB88-vdW": -2.99, "rev-vdW-DF2": -2.96}, "agreement": "The slab's 3 methods with dispersion agree on the sign, and span 0.36 eV, or 11% of r²SCAN+rVV10's value."}, {"quantity": "barrier, from the bound precursor to the saddle", "eV": {"r²SCAN+rVV10": 0.11, "optB88-vdW": 0.13, "rev-vdW-DF2": 0.12}, "agreement": "The slab's 3 methods with dispersion span 0.02 eV, or 18% of r²SCAN+rVV10's value."}, {"quantity": "that top less the same reaction's on the clean face, each from its own reactants apart, in its own cell and at its own best site, which needn't be the same one", "eV": {"r²SCAN+rVV10": -0.13, "optB88-vdW": -0.23, "rev-vdW-DF2": -0.12}, "agreement": "The slab's 3 methods with dispersion agree on the sign, and span 0.11 eV, or 85% of r²SCAN+rVV10's value."}, {"quantity": "reaction energy with all the products on the surface, from the layer and the gas apart", "eV": {"r²SCAN+rVV10": -3.42, "optB88-vdW": -3.05, "rev-vdW-DF2": -3.05}, "agreement": "The slab's 3 methods with dispersion agree on the sign, and span 0.37 eV, or 11% of r²SCAN+rVV10's value."}], "states": [{"state": "the reaction's top", "energy_eV": -3.32, "lengths_Å": {"Hf131–Cl132": 2.98, "Cl132–Mo68": 2.87}, "height_of_its_Hf_above_the_undisturbed_layer's_highest_heavy_atom_Å": -2.4, "bonded_neighbours_Å": {"Mo68": "10 Mo at 2.67 to 3.17, Cl132 2.87", "Hf131": "Cl135 2.38, Cl134 2.48, Cl133 2.53, Cl132 2.98, Mo70 2.75, Mo73 2.98, Mo69 3.03, Mo74 3.30", "Cl132": "Mo69 2.49, Mo68 2.87, Hf131 2.98"}, "bader_charges_e": {"Mo68": 0.04, "Hf131": 1.78, "Cl132": -0.69}, "work_function_eV": 3.49, "dipole_e_Å": 1.16}, {"state": "the products on the surface", "energy_eV": -3.42, "lengths_Å": {"Hf131–Cl132": 3.68, "Cl132–Mo68": 2.61}, "height_of_its_Hf_above_the_undisturbed_layer's_highest_heavy_atom_Å": -2.4, "bonded_neighbours_Å": {"Mo68": "Cl132 2.61, 10 Mo at 2.66 to 3.15", "Hf131": "Cl135 2.37, Cl134 2.44, Cl133 2.48, Mo70 2.74, Mo73 2.98, Mo69 3.17, Mo74 3.19", "Cl132": "Mo69 2.50, Mo68 2.61, Mo87 2.63"}, "bader_charges_e": {"Mo68": 0.08, "Hf131": 1.76, "Cl132": -0.68}, "work_function_eV": 3.44, "dipole_e_Å": 1.21}], "positions_Å": {"the reaction's top": "Mo68 4.22 11.29 12.65; Mo69 3.82 8.56 12.58; Mo72 1.55 10.80 12.61; Mo73 1.10 8.13 12.62; Mo74 0.80 5.47 12.72; Hf131 2.64 7.08 14.95; Cl132 4.48 9.42 14.82; Cl133 1.08 9.07 15.01; Cl134 0.73 5.55 15.36; Cl135 4.04 6.26 16.68"}}], "not_searched": ["No further reaction was searched, since in the learned potential the precursor reacts freely with the face itself."], "note_on_the_rates": "The bound precursor hardly leaves at these temperatures, so its metal is taken up however slowly it then reacts.", "rates": {"celsius": [150, 250, 350], "gas_pressure_Pa": 10, "log10_collisions_with_a_site_per_second": [4.2, 4.1, 4.1], "the_whole_molecule": {"vibrations": "estimated", "entropy_of_adsorption_J_per_mol_K_at_250_C_and_1_bar": -177, "desorption": {"log10_prefactor_per_second_at_250_C": 17.1, "arrhenius_activation_energy_eV_at_250_C": {"r²SCAN+rVV10": 3.32, "rev-vdW-DF2": 2.98, "optB88-vdW": 3.01}, "log10_rate_constant_per_second": {"r²SCAN+rVV10": [-22.5, -14.9, -9.8], "rev-vdW-DF2": [-18.4, -11.6, -7.0], "optB88-vdW": [-18.8, -11.9, -7.2], "spread": [4.1, 3.3, 2.8]}}, "log10_share_of_sites_taken_if_it_did_not_react": {"r²SCAN+rVV10": [0.0, 0.0, 0.0], "rev-vdW-DF2": [0.0, 0.0, 0.0], "optB88-vdW": [0.0, 0.0, 0.0], "spread": [0.0, 0.0, 0.0]}}, "reactions": [{"equation": "HfCl₄ → HfCl₃* + Cl*", "note": "By r²SCAN+rVV10 at 150 °C its product mostly falls back, so its rate rests on the assumed further step, and would be higher if that is quicker, as when its parts move apart on the metal or one of them desorbs.", "vibrations": "from the clean face and estimated", "over_its_transition_state_from_the_bound_molecule": {"log10_prefactor_per_second_at_250_C": 13.1, "arrhenius_activation_energy_eV_at_250_C": {"r²SCAN+rVV10": 0.16, "rev-vdW-DF2": 0.16, "optB88-vdW": 0.17}, "log10_rate_constant_per_second": {"r²SCAN+rVV10": [11.3, 11.6, 11.9], "rev-vdW-DF2": [11.2, 11.5, 11.8], "optB88-vdW": [11.1, 11.5, 11.7], "spread": [0.2, 0.1, 0.2]}}, "log10_reverse_rate_constant_per_second": {"r²SCAN+rVV10": [11.4, 11.7, 11.9], "rev-vdW-DF2": [11.5, 11.8, 12.0], "optB88-vdW": [11.8, 12.0, 12.2], "spread": [0.4, 0.3, 0.3]}, "log10_rate_of_first_reaching_its_product_per_site_per_second": {"r²SCAN+rVV10": [4.2, 4.1, 4.1], "rev-vdW-DF2": [4.2, 4.1, 4.1], "optB88-vdW": [4.2, 4.1, 4.1], "spread": [0.0, 0.0, 0.0]}, "log10_rate_per_site_per_second": {"r²SCAN+rVV10": [-0.1, -0.1, -0.1], "rev-vdW-DF2": [-0.4, -0.3, -0.2], "optB88-vdW": [-0.7, -0.6, -0.5], "spread": [0.6, 0.5, 0.4]}}]}}, "run_times": ["annealing of the layer with the learned potential PET-MAD and D3(BJ), 2 runs (130 to 151 atoms): 316 to 1,218 s each on 16 vCPUs (AMD EPYC, Intel Xeon).", "search for the precursor's poses on the layer with the learned potential PET-MAD and D3(BJ), 2 runs (135 to 156 atoms): 671 to 1,111 s each on 16 vCPUs (AMD EPYC).", "search for the precursor's reaction in the layer with the learned potential PET-MAD and D3(BJ), 3 runs (135 to 156 atoms): 1,540 to 5,233 s each on 16 vCPUs (AMD EPYC).", "r²SCAN+rVV10 relaxation of a molecule in the DFT code, with the learned potential PET-MAD choosing the steps (5 atoms): 25 s on 8 vCPUs (AMD EPYC).", "r²SCAN+rVV10 single point of a molecule in the DFT code, with a search for lower electronic states (5 atoms): 30 s on 8 vCPUs (AMD EPYC).", "r²SCAN+rVV10 relaxation, with the learned potential PET-MAD choosing the steps, 13 runs (130 to 156 atoms): 84 to 585 s each on 16 vCPUs (AMD EPYC, Intel Xeon).", "anneals by molecular dynamics, and relaxations with a learned potential, and not DFT, 7 runs (135 to 156 atoms): 99 to 202 s each on one shared H100.", "r²SCAN+rVV10 single point, with a search for lower electronic states, 13 runs (130 to 156 atoms): 863 to 3,297 s each on 16 vCPUs (AMD EPYC, Intel Xeon).", "r²SCAN+rVV10 held relaxation, with the learned potential PET-MAD choosing the steps (156 atoms): 564 s on 16 vCPUs (AMD EPYC).", "r²SCAN+rVV10 search for a saddle in the DFT code, with the learned potential PET-MAD choosing the steps, 6 runs (135 to 156 atoms): 256 to 1,669 s each on 16 vCPUs (AMD EPYC).", "rev-vdW-DF2 single point, with a search for lower electronic states, 12 runs (130 to 156 atoms): 406 to 1,360 s each on 16 vCPUs (AMD EPYC, Intel Xeon).", "optB88-vdW single point, with a search for lower electronic states, 12 runs (130 to 156 atoms): 422 to 2,171 s each on 16 vCPUs (AMD EPYC, Intel Xeon).", "rev-vdW-DF2 single point of a molecule in the DFT code, with a search for lower electronic states (5 atoms): 24 s on 8 vCPUs (AMD EPYC).", "optB88-vdW single point of a molecule in the DFT code, with a search for lower electronic states (5 atoms): 24 s on 8 vCPUs (AMD EPYC)."]}